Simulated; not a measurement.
{"formula": "CaCo2ZnGe2", "space_group": "P-3m1", "property": "magnetic ground state among collinear orders", "method": {"name": "r²SCAN", "program": "dft", "known_error": "On metals of V to Ni other than oxides and halides in our tests, it told rightly whether a magnet has a net moment or is an antiferromagnet in 82 of 96, made strong magnets' net moments 14% too large on average, and gave moments to 13 of 22 that have no magnetic order. Its competing phases and elements may have used any of our builds. Put on one zero, their energies agreed within 0.13 meV per atom in nine of ten, but about one magnetic run in fifty ended in another state."}, "notes": ["The moments are spins alone, and a site's is that within a sphere whose radius is about 0.4 of its atom's shortest bond.", "The polarisation is averaged over about 0.1 eV.", "Moments that are too large can reverse the polarisation's sign, as they do in iron.", "r²SCAN puts the magnetic metals Cr, Fe and Co too low in energy beside many of their compounds, so one that has been made can seem unstable, most of all where that element is among its competing phases.", "In our tests r²SCAN made most magnetic metals' net moments too large, a few by over half. A weak moment can be several times too large, and even a large one may not be real."], "caution": "Some of these results are doubtful; see the notes after them.", "values": {"magnetic_order": "ferromagnetic", "kind_of_order_is_decided_in_this_method": true, "net_moment_μB_per_formula_unit": 1.31, "magnetisation_T": 0.16, "site_moments_μB": {"Co": 0.74}, "spin_polarisation_at_fermi_level_percent": 22, "list_of_orders": [{"order": "parallel spins", "energy_meV_per_magnetic_atom": 0}, {"order": "spins opposed in none of the Co–Co pairs at 2.94 Å and all at 5.60 Å", "energy_meV_per_magnetic_atom": 10.8}, {"order": "spins opposed in 1/6 of the Co–Co pairs at 2.94 Å and 1/3 at 5.60 Å", "energy_meV_per_magnetic_atom": 12.0}, {"order": "spins opposed in 2/3 of the Co–Co pairs at 2.94 Å and 2/3 at 5.60 Å", "energy_meV_per_magnetic_atom": 21}, {"order": "spins opposed in all of the Co–Co pairs at 2.94 Å and none at 5.60 Å (0.4 μB on Co)", "energy_meV_per_magnetic_atom": 35}]}, "structure": {"cell": {"a": 4.02, "c": 6.908}, "sites": [["Ca", "1a", 0, 0, 0], ["Co", "2d", "1/3", "2/3", 0.369], ["Zn", "1b", 0, 0, 0.5], ["Ge", "2d", "1/3", "2/3", 0.7157]], "relaxed_in": "r²SCAN", "starting_structure": "a calculated one from the Alexandria database"}, "ground_state": {"method": "r²SCAN", "program": "dft", "energy_above_hull_meV_per_atom": 49}, "notes_on_the_results": {"notes": ["By their coarse meshes of k-points, the list's energies can be several meV off.", "This is the lowest state found from ten collinear starts. The list's distances and energies, per Co, are from rougher runs with fewer k-points, on the structure relaxed from parallel spins. With the two compared states relaxed and with the full k-points, the best other state lies 9.4 meV per Co higher. The list leaves out further states, from +23 up."]}}